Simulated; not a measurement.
{"material": "amorphous Fe₄₈Y₁₉Co₁₇Ga₁₆", "nominal_atomic_percent": {"Co": 17.0, "Fe": 48.0, "Ga": 16.0, "Y": 19.0}, "how_its_cells_were_made": "The learned potential PET-OMat-S 1.0 cooled 4 melts of about 100 atoms (starting temperature 1600 to 1700 K) at 12 to 14 K/ps, with its pressure corrected to DFT's, to 45% of their starting temperature, and then to 300 K in a few ps. VASP, in r²SCAN at one k-point, with collinear spin from a ferromagnetic start, then relaxed each glass's atoms and volume at 0 K. So fast a quench leaves more disorder than a real glass has, and the composition may really crystallise or unmix.", "cell": "Number 2 of 4. One cell's values scatter about the glass's.", "atoms_in_the_cell": {"Co": 17, "Fe": 48, "Ga": 16, "Y": 19}, "structure": {"method": "A learned potential's quench, relaxed in r²SCAN by VASP.", "cubic_cell_side_angstrom": 11.617, "positions_angstrom": {"Co": [[0.09, 8.94, 9.95], [9.09, 5.09, 4.57], [6.96, 4.05, 4.94], [0.28, 5.59, 8.13], [5.87, 2.37, 7.1], [9.58, 2.26, 9.49], [1.17, 2.87, 1.84], [7.53, 5.6, 0.8], [3.35, 8.81, 2.42], [3.76, 2.99, 8.47], [9.91, 5.03, 0.52], [5.39, 3.83, 2.73], [7.69, 1.27, 8.61], [1.52, 0.73, 3.17], [6.56, 11.25, 2.02], [8.95, 9.94, 5.75], [9.22, 6.34, 2.27]], "Fe": [[8.38, 3.83, 10.85], [5.31, 9.54, 0.97], [4.83, 9.61, 9.7], [4.48, 4.58, 10.25], [6.41, 8.13, 11.0], [6.31, 3.07, 9.38], [11.38, 9.64, 0.67], [9.56, 0.93, 7.25], [2.06, 3.42, 10.55], [10.9, 9.21, 4.82], [3.0, 7.12, 3.94], [3.27, 2.21, 3.24], [4.98, 1.75, 1.51], [6.02, 3.81, 0.33], [9.93, 8.7, 2.34], [2.53, 1.24, 9.54], [3.17, 4.6, 3.22], [0.31, 1.82, 10.64], [1.08, 3.07, 4.25], [1.23, 11.07, 10.76], [7.18, 5.99, 3.23], [4.71, 3.3, 5.14], [2.87, 10.64, 8.83], [9.3, 0.22, 1.77], [4.32, 9.79, 7.27], [7.43, 8.0, 1.88], [7.08, 10.32, 9.76], [2.13, 6.38, 1.73], [11.2, 10.78, 3.1], [4.54, 7.05, 9.79], [5.01, 0.67, 8.97], [1.79, 10.5, 1.77], [4.38, 2.23, 10.81], [0.7, 4.72, 0.54], [2.42, 1.33, 0.69], [2.69, 5.86, 11.02], [7.95, 2.2, 5.98], [0.47, 6.49, 10.33], [3.41, 3.82, 0.97], [10.83, 1.72, 3.01], [1.04, 5.55, 3.58], [2.45, 4.99, 8.86], [10.69, 6.83, 3.95], [0.84, 8.39, 2.88], [10.13, 2.89, 5.02], [10.25, 2.54, 0.56], [8.61, 7.96, 4.31], [0.05, 0.51, 1.07]], "Ga": [[8.05, 9.91, 0.52], [0.27, 0.85, 5.29], [7.41, 6.4, 5.75], [4.03, 11.27, 2.56], [10.91, 4.26, 10.04], [11.22, 4.99, 5.82], [8.2, 10.23, 3.41], [4.19, 7.56, 6.19], [9.28, 0.55, 4.64], [11.4, 7.02, 1.13], [4.05, 11.38, 11.26], [10.78, 4.24, 2.73], [5.05, 5.74, 4.43], [0.99, 7.43, 5.44], [9.0, 9.99, 8.15], [6.79, 5.68, 10.06]], "Y": [[6.71, 8.09, 8.01], [2.5, 4.9, 6.04], [2.35, 9.99, 4.8], [9.96, 11.39, 10.42], [3.25, 1.08, 6.42], [4.9, 6.49, 1.33], [5.37, 5.05, 7.46], [5.68, 8.89, 4.07], [9.26, 7.5, 10.66], [8.75, 4.25, 7.72], [6.68, 11.21, 6.81], [7.08, 1.1, 11.38], [2.54, 8.63, 11.44], [8.12, 3.13, 2.43], [10.11, 7.52, 6.97], [0.43, 2.73, 7.78], [2.15, 7.81, 8.22], [6.04, 1.16, 4.1], [0.25, 10.68, 7.67]]}}, "density": {"method": "The volume that VASP's r²SCAN gave after the learned potential's quench.", "known_error": "Against 31 measured amorphous metals it was 3% high on average, and its root-mean-square error in a change was 9%.", "g_per_cm3": 6.87}}